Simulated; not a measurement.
{"formula": "KHgF", "space_group": "P4/nmm", "property": "Bader charges", "method": {"name": "r²SCAN+rVV10, with Bader's analysis of the density", "program": "our DFT code", "known_error": "In our tests on over 100 crystals, our DFT code's and VASP's mean charges of an element differed by 0.01 e in the median, and by about 0.3 e at most, in perchlorates, where our DFT code's match a calculation with all the electrons."}, "notes": ["A Bader charge is not an oxidation state: in a salt it's usually smaller, and in an alloy it also counts how the atoms share the space.", "Our own script averages the atoms' charges, and gives any maximum of the density on a bond between two like atoms of a non-metal or metalloid to those atoms.", "The values leave out spin–orbit coupling.", "The remaining notes are on the crystal's structure and ground state.", "The gap in r²SCAN+rVV10 is typically 20 to 30% too narrow, by our tests.", "With spin–orbit coupling a gap in r²SCAN+rVV10 is usually too narrow, so it needn't be nearer the real one than the gap without."], "caution": "The crystal's structure or ground state is in some doubt; see the notes after the results.", "structure": {"origin_choice": 2, "cell": {"a": 3.655, "c": 10.344}, "sites": [["K", "2c", 0.25, 0.25, 0.132], ["Hg", "2c", 0.25, 0.25, 0.5962], ["F", "2c", 0.25, 0.25, 0.8797]], "relaxed_in": "r²SCAN+rVV10", "starting_structure": "a calculated one from the Alexandria database"}, "values": {"mean_charges_e": {"K": 0.86, "Hg": 0.0, "F": -0.86}, "mean_basin_volumes_Å3": {"K": 19.3, "Hg": 33.3, "F": 16.5}}, "ground_state": {"method": "r²SCAN+rVV10", "program": "our DFT code", "energy_above_hull_meV_per_atom": 107, "magnetic_order": "none"}, "notes_on_the_results": {"notes": ["The remaining notes are on the crystal's structure and ground state.", "The crystal's strongest bonds, judged by their lengths, formed layers before its relaxation, and now form a three-dimensional network."]}, "run_times": {"this_property": ["Our DFT code, r²SCAN+rVV10 single point with Bader charges (6 atoms, 294 k-points): 5 s on 4 vCPUs (AMD EPYC)."]}}